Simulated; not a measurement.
{"formula": "Sr2ScSnO6", "space_group": "Fm-3m", "property": "magnetic ordering temperature, exchange couplings and magnons", "method": {"name": "r²SCAN linear response, with a classical Monte Carlo", "program": "The DFT code and UppASD 6.0.2"}, "notes": ["These values belong to the calculated collinear order, which may well not be the real one, and another order would have others.", "The spins are turned slightly, with all the electrons free to relax, and the energy is mapped on E = −Σ J e·e over pairs of unit vectors, so a positive J favours parallel spins.", "The Curie–Weiss temperature is much rougher than an ordering temperature, and can have the wrong sign where couplings compete.", "A coupling's neighbours are the number of such pairs that an atom of its first site has, on average.", "The values leave out spin–orbit coupling.", "The remaining notes are on the crystal's structure and ground state.", "r²SCAN can give a metal moments that are too large, or that the real one lacks, and can choose the wrong order."], "caution": "Some of these results are doubtful; see the notes after them.", "values": {"curie_temperature_K": 120, "mean_field_temperature_K": 172, "curie_weiss_temperature_K": 172, "model_keeps_the_order": true, "magnon_bandwidth_meV": 796, "mean_spins_with_what_they_induce_μB": {"O": 0.17}, "chief_couplings": [{"pair": "O–O", "distance_Å": 2.87, "neighbours": 4, "J_meV": 4.22}, {"pair": "O–O", "distance_Å": 2.91, "neighbours": 4, "J_meV": 4.42}, {"pair": "O–O", "distance_Å": 4.06, "neighbours": 1, "J_meV": 7.06}, {"pair": "O–O", "distance_Å": 4.09, "neighbours": 4, "J_meV": 2.0}, {"pair": "O–O", "distance_Å": 4.11, "neighbours": 1, "J_meV": 1.8}, {"pair": "O–O", "distance_Å": 5.0, "neighbours": 16, "J_meV": -1.06}, {"pair": "O–O", "distance_Å": 5.78, "neighbours": 8, "J_meV": 1.58}, {"pair": "O–O", "distance_Å": 5.78, "neighbours": 4, "J_meV": 0.26}]}, "structure": {"cell": {"a": 8.17}, "sites": [["Sr", "8c", 0.25, 0.25, 0.25], ["Sc", "4a", 0, 0, 0], ["Sn", "4b", 0.5, 0.5, 0.5], ["O", "24e", 0.2518, 0, 0]], "relaxed_in": "r²SCAN", "starting_structure": "a calculated one from the Alexandria database"}, "ground_state": {"method": "r²SCAN", "program": "dft", "energy_above_hull_meV_per_atom": 78, "magnetic_order": "ferromagnetic"}, "notes_on_the_results": {"notes": ["No d or f shell in it has a moment of over 0.25 μB, so the model takes the atoms with the largest moments for its spins. Such moments needn't act as rigid spins, so its temperatures may be far off.", "An oxide or a halide without a gap is often a false metal, whose couplings can be far from the real crystal's.", "In this calculation it is a metal.", "All of one atom's couplings add up to: O +44.5 meV. The model fades them out between 12 and 24 Å, and each sum is of the faded ones, though the chief couplings are given whole.", "In the model this order is stable against every small turn, so no spiral, canting or other order lies lower.", "Moments this small change their size as they turn, which the model leaves out, so the temperatures may be wrong by a factor of two or more. Couplings that oppose this order cancel 40% of those that favour it. The Monte Carlo's figure is sensitive to errors in that share.", "The magnons are from linear spin-wave theory without anisotropy, and the stiffness D of ħω = Dq² is 516 meV Å². That is an exchange stiffness A of 1.5 pJ/m. But the long waves depend too much on distant couplings for that to be given as a value. The higher magnons would be broadened by the electrons' spin flips. The model holds these small moments at a fixed size, so its magnons may be far off.", "The response is on a k-mesh of 729 points, with a smearing of 0.1 eV.", "A metal's distant couplings converge slowly. In our test on 142 metals of up to 16 atoms, by the force theorem, a k-mesh 1.5 times as fine, with the couplings faded out by 36 Å, changed the mean-field temperature by a median 1%. It changed those stiffnesses and magnon speeds that we would give as values by a median 3%, and one in ten by over 14%, and it reversed the order's stability against small turns in 9 of the metals.", "The remaining notes are on the crystal's structure and ground state.", "The crystal's carriers and moments are those of holes in its anions' p bands. A functional without exact exchange spreads such holes too far, and so can a hybrid on the same symmetric structure. A real crystal would probably trap them, on single anions or in bonds between two, and not be a magnetic metal."]}, "run_times": {"this_property": ["r²SCAN single point with exchange couplings (10 atoms, 9×9×9 k-mesh, spin-polarised): 14 min on 4 vCPUs (Intel Xeon).", "UppASD, classical Heisenberg Monte Carlo temperature scan with the model's ground state and spin waves (6 spins and 7,722 couplings per cell, supercells of some thousands of spins): 7.3 min on 4 vCPUs (AMD EPYC).", "Together these used 86 vCPU-minutes."]}}